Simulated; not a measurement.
{"what": "the Si 2p and O 1s XPS lines at a defect", "defect": "a vacancy of O", "place": "2.2 Å into the amorphous SiO₂ from interface 4, the lower (001) face of Si under SiO₂", "stack": "HfO₂/SiO₂ on Si(001)", "series": ["XPS lines: the O vacancy in a stack of HfO₂/SiO₂ on Si(001), by its depth at interface 4, the lower (001) face of Si under SiO₂"], "model": "The clean cell has 289 atoms and is 10.9 × 10.9 Å in the plane. It repeats 16 Å of Si, 6 Å of amorphous SiO₂, 10 Å of amorphous HfO₂ and 6 Å of amorphous SiO₂, with no vacuum. The cell is a periodic stack of 16 Å of Si(001), at its own r²SCAN lattice in the plane, and 10 Å of amorphous HfO₂, of about 9.5 g/cm³, with 6 Å of amorphous SiO₂ between them on each side. The channel's two faces have 24 Si–O and 4 Si–H bonds, and 2 Si–Si between their own atoms. The film has just enough oxygen to close every shell. The learned potentials NEP89 and PET-MAD melted the film and cooled it over about 160 ps, with restraints that kept the faces' chosen bonds, the layers and a small dipole, and kept it from crystallising. It was chosen from several such quenches for a clean gap and a weak field in the channel, in r²SCAN. r²SCAN made and undid 24 defects in it, to let it settle, and relaxed its atoms and its period. A real interface has many local structures, and this is only one model.", "method": "XPS binding energies by ΔSCF in VASP 6.6.1, with plane waves to 420 eV and PAW potentials, in the screened hybrid HSE06, the meta-GGA r²SCAN and the GGA PBEsol, each self-consistent. A binding energy is the total energy with one core electron taken from one atom, less the ground state's, with the atoms held. The valence electrons relax about the hole. The hole is spherical and has no spin, and the other core electrons are frozen, so there are no multiplets, spin–orbit splittings, satellites or widths. The structures were relaxed beforehand in our DFT code's HSE06. The runs have the one k-point (¼, ¼, ¼). The electron leaves the cell, and the hole's periodic images are removed by this study's own solution of Komsa and Pasquarello's model, with the layers' calculated optical permittivities. That leaves a lone hole at its nearest interface, with the thick layer on each side going on for ever, and with any layer of under 8.5 Å between them as it is. No layer has free carriers. The defect has the lowest form that a search found near its site, from starts that were built by rule or proposed by learned potentials. It's named as it was built, and its bonds show what it became. Only a few of the added and near atoms have a hole. Most near ones were picked for a bond to an added atom or for the largest change of their potential in our DFT code, so they aren't typical. Each charge has the spin that a search for lower electronic states found in our DFT code, and keeps it with the hole. Of the charges that stayed at the defect, those given are up to three that HSE06 has lowest as the Fermi level crosses the gap of Si, with the one at its top, and the neutral one of a bare O vacancy. None under −4 was tried, and those over +4 only for some impurities and added protons. The defect's own images are removed by that model too, with static permittivities, and its cell is lined up with the clean stack at the far atoms. The PAW files are H, Hf_sv_GW, O and Si_GW. VASP's warning from BRMIX comes once, as a charged cell's run starts from neutral atoms' densities, and is harmless there. Where mixing didn't settle, a run went on by direct minimisation, and any error from FEXCP is that first try's.", "known_errors": "Against measurements, this study's HSE06 values (r²SCAN's at metals) were off on average by 0.32 eV (28.4%) in 55 shifts of atoms at interfaces or defects (with the right sign in 50 of the 51 of 0.3 eV or more), 0.33 eV (12.1%) in 16 shifts between layers (with the right sign in 16 of the 16 of 0.3 eV or more) and 0.42 eV (42% of a typical shift of 1 eV) in 38 lines counted from another element's or from a metal's Fermi level. Our marks are 25% with nine right signs in ten for each of the first two groups, and 0.5 eV for the third. By those, the first misses. Without GeO₂'s values, whose miss led us to change Ge's PAW file, the first group was 0.29 eV (26.6%) off, and the first misses. 49 more measured values have no calculated one. A measured peak's assignment to a bonding is itself often inferred, and some were measured on another shell, as Ga's and Ge's 3d. Of the shifts in the first two groups, Si's 36 were 0.20 eV (10.8%) off; O's 12 were 0.50 eV (32.1%) off. As a test of the frozen core, HSE06's shifts between gas molecules were set against all-electron ΔSCF in PySCF: Si 2p was, on average over 5 shifts, 0.26 eV (12%) too large; O 1s was, on average over 15 shifts, 0.02 eV (1%) off. In r²SCAN, a cell of twice the area moved six shifts in three clean stacks by up to 0.04 eV (4% of a shift of 1 eV), and a 4 × 4 mesh of k-points by up to 0.01. A shift between two layers includes this model's interface dipole. Its error can only be judged from the band offsets, which have the functional's own error too. In our DFT code's HSE06 its barrier for holes from Si into amorphous SiO₂, as a mean over its interfaces, is 0.61 eV (14%) under the median of 4 laboratories' measurements. In our DFT code's HSE06 its barrier for holes from amorphous HfO₂ into amorphous SiO₂, as a mean over its interfaces, is 0.54 eV (53%) under the median of 2 laboratories' measurements. Over this study's defects the size checks average 0.02, 0.03 and 0.07 eV at charges 0, ±1 and ±2 (about 9, 3 and 6% of the initial-state changes), though far-reaching forms have none. At ±3 and ±4, where few have one, the correction for the defect's images averages 0.4 eV (25%). No higher charge has one, so those are the least sure. ", "notes": ["A hole and its periodic images can pull an empty level under the filled ones, and the lowest state then has electrons in that level, which sudden photoemission need not put there. Where that happened or was likely, or the run didn't settle, the value is instead that of the state which direct minimisation reaches from the ground state's orbitals, with no empty bands, of which VASP warns. That is so in PBEsol for O212 in the clean stack and O142 in the clean stack, and in r²SCAN and PBEsol for O247 in the clean stack."], "conventions": "A shift is positive where the binding energy is higher, and counts from a layer's mean line in the clean stack: Si 2p from that of the Si and O 1s from that of the amorphous SiO₂ between interfaces 1 and 2. A mean line is that of the layer's regular inner atoms, with their mean initial state and the mean screening of up to three of them. A shift's initial-state part is that of the core's Kohn–Sham level in the ground state, and its final-state part is the rest, which comes from how the hole is screened. Each binding energy is calculated as a difference from the same line in a gas, and put on an absolute scale by the measured Si 2p at 107.3 eV in SiH₄ (as given in Ozaki, arXiv:1607.05544, 2016) and O 1s at 539.9 eV in H₂O (as given in Huang, J. Chem. Theory Comput., 20, 7990, 2024). A shift uses no measured value. The valence edge of Si is its bulk's, at the layer's middle in the clean stack, in each functional's own bands, and a crystal's includes spin–orbit coupling. Its distance from this cell's last filled level is our DFT code's, with r²SCAN's for PBEsol. A measurement from the Fermi level is higher by that level's height over the edge. An IAO charge is an atom's charge in our DFT code's intrinsic atomic orbitals, in HSE06, without the hole. Atoms keep their numbers in the clean stack. A depth counts from the plane that divides two layers, which an interface's own atoms can lie on either side of. Interface 1 is the upper (001) face of Si under SiO₂. Interface 2 is the first interface of SiO₂ with HfO₂. Interface 3 is the second interface of SiO₂ with HfO₂. Interface 4 is the lower (001) face of Si under SiO₂. Added atoms follow the last. A change is an atom's binding energy with the defect, less its own in the clean stack. Places in Å count from the defect's centre, with z across the layers. A size check is what a cell of twice the area, relaxed again, would add to a line's initial-state part, going by the potential at that atom in our DFT code's HSE06. The values don't include it.", "mean_lines_of_the_clean_stack": [{"line": "Si 2p", "layer": "Si", "inner_atoms": 64, "of_which_a_hole_counts_in_the_mean": 1, "shift_eV": "the zero", "Si 2p binding energy from the valence edge of Si, eV": {"HSE06": 99.13, "r²SCAN": 99.28, "PBEsol": 99.59}, "standard_deviation_of_their_initial_state_shifts_in_PBEsol_eV": 0.07, "slope_of_the_layer's_initial_state_shifts_along_z_in_PBEsol_eV_per_nm": 0.03, "part of the line that is screening by the other layers, in the continuum model, eV": 0.02}, {"line": "Si 2p", "layer": "amorphous SiO₂ between interfaces 1 and 2", "inner_atoms": 9, "of_which_a_hole_counts_in_the_mean": 3, "shift_eV": {"HSE06": 3.74, "r²SCAN": 3.83, "PBEsol": 3.45}, "Si 2p binding energy from the valence edge of Si, eV": {"HSE06": 102.87, "r²SCAN": 103.11, "PBEsol": 103.04}, "standard_deviation_of_their_initial_state_shifts_in_PBEsol_eV": 0.21, "slope_of_the_layer's_initial_state_shifts_along_z_in_PBEsol_eV_per_nm": -0.34, "part of the line that is screening by the other layers, in the continuum model, eV": -0.54}, {"line": "O 1s", "layer": "amorphous SiO₂ between interfaces 1 and 2", "inner_atoms": 14, "of_which_a_hole_counts_in_the_mean": 3, "shift_eV": "the zero", "O 1s binding energy from the valence edge of Si, eV": {"HSE06": 531.96, "r²SCAN": 532.28, "PBEsol": 532.44}, "standard_deviation_of_their_initial_state_shifts_in_PBEsol_eV": 0.16, "slope_of_the_layer's_initial_state_shifts_along_z_in_PBEsol_eV_per_nm": -0.34, "part of the line that is screening by the other layers, in the continuum model, eV": -0.54}, {"line": "O 1s", "layer": "amorphous HfO₂", "inner_atoms": 27, "of_which_a_hole_counts_in_the_mean": 3, "shift_eV": {"HSE06": -1.33, "r²SCAN": -1.4, "PBEsol": -1.32}, "O 1s binding energy from the valence edge of Si, eV": {"HSE06": 530.63, "r²SCAN": 530.88, "PBEsol": 531.12}, "standard_deviation_of_their_initial_state_shifts_in_PBEsol_eV": 0.23, "slope_of_the_layer's_initial_state_shifts_along_z_in_PBEsol_eV_per_nm": 0.02, "part of the line that is screening by the other layers, in the continuum model, eV": 0.01}, {"line": "Si 2p", "layer": "amorphous SiO₂ between interfaces 3 and 4", "inner_atoms": 8, "of_which_a_hole_counts_in_the_mean": 3, "shift_eV": {"HSE06": 3.92, "r²SCAN": 4.01, "PBEsol": 3.61}, "Si 2p binding energy from the valence edge of Si, eV": {"HSE06": 103.06, "r²SCAN": 103.29, "PBEsol": 103.2}, "standard_deviation_of_their_initial_state_shifts_in_PBEsol_eV": 0.54, "slope_of_the_layer's_initial_state_shifts_along_z_in_PBEsol_eV_per_nm": -0.11, "part of the line that is screening by the other layers, in the continuum model, eV": -0.56}, {"line": "O 1s", "layer": "amorphous SiO₂ between interfaces 3 and 4", "inner_atoms": 16, "of_which_a_hole_counts_in_the_mean": 3, "shift_eV": {"HSE06": 0.06, "r²SCAN": 0.05, "PBEsol": 0.03}, "O 1s binding energy from the valence edge of Si, eV": {"HSE06": 532.02, "r²SCAN": 532.33, "PBEsol": 532.47}, "standard_deviation_of_their_initial_state_shifts_in_PBEsol_eV": 0.33, "slope_of_the_layer's_initial_state_shifts_along_z_in_PBEsol_eV_per_nm": -0.11, "part of the line that is screening by the other layers, in the continuum model, eV": -0.53}], "the_same_atoms_in_the_clean_stack": [{"atom": "Si154", "place": "2.5 Å into the amorphous SiO₂ from interface 4", "bonds_angstrom": {"O171": 1.604, "O180": 1.614, "O177": 1.643, "O118": 1.647}, "iao_charge": 1.8, "Si 2p shift, eV": {"HSE06": 3.16, "r²SCAN": 3.26, "PBEsol": 2.9}, "parts_of_PBEsol's_shift_eV": {"initial_state": 1.03, "final_state": 1.87}}, {"atom": "Si203", "place": "2.5 Å into the amorphous SiO₂ from interface 4", "bonds_angstrom": {"O157": 1.613, "O180": 1.621, "O113": 1.626, "O155": 1.638}, "iao_charge": 1.78, "Si 2p shift, eV": {"HSE06": 2.78, "r²SCAN": 2.89, "PBEsol": 2.54}, "parts_of_PBEsol's_shift_eV": {"initial_state": 0.75, "final_state": 1.79}}, {"atom": "O155", "place": "2.6 Å into the amorphous SiO₂ from interface 3", "bonds_angstrom": {"Si203": 1.638, "Hf266": 1.991}, "bond_angles_degrees": [131], "iao_charge": -0.86, "O 1s shift, eV": {"HSE06": -1.35, "r²SCAN": -1.36, "PBEsol": -1.32}, "parts_of_PBEsol's_shift_eV": {"initial_state": -0.63, "final_state": -0.69}}], "with_the_defect": [{"charge": "0", "net_spin_moment_mu_B": 0, "Fermi levels at which our DFT code's HSE06 has it lowest of the charges that stayed at the defect, in eV over the valence edge of Si where that layer comes nearest, in a gap of 1.13 eV": [0.0, 1.13], "place": "2.2 Å into the amorphous SiO₂ from interface 4", "new_bonds_angstrom": {"Si154–Si203": 2.39}, "atoms_with_a_hole": [{"atom": "Si154", "which": "1.3 Å from the defect's centre", "place": "2.5 Å into the amorphous SiO₂ from interface 4", "bonds_angstrom": {"O171": 1.617, "O177": 1.659, "O118": 1.665, "Si203": 2.394}, "iao_charge": 1.35, "Si 2p shift, eV": {"HSE06": 2.45, "r²SCAN": 2.51, "PBEsol": 2.25}, "parts_of_PBEsol's_shift_eV": {"initial_state": 0.79, "final_state": 1.46}, "change_eV": {"HSE06": -0.7, "r²SCAN": -0.75, "PBEsol": -0.65}, "parts_of_PBEsol's_change_eV": {"initial_state": -0.24, "final_state": -0.41}, "size_check_eV": -0.01}, {"atom": "Si203", "which": "1.3 Å from the defect's centre", "place": "2.5 Å into the amorphous SiO₂ from interface 4", "bonds_angstrom": {"O157": 1.631, "O113": 1.639, "O155": 1.656, "Si154": 2.394}, "iao_charge": 1.34, "Si 2p shift, eV": {"HSE06": 2.13, "r²SCAN": 2.19, "PBEsol": 1.94}, "parts_of_PBEsol's_shift_eV": {"initial_state": 0.54, "final_state": 1.4}, "change_eV": {"HSE06": -0.65, "r²SCAN": -0.7, "PBEsol": -0.6}, "parts_of_PBEsol's_change_eV": {"initial_state": -0.21, "final_state": -0.39}, "size_check_eV": -0.01}, {"atom": "O155", "which": "2.7 Å from the defect's centre", "place": "2.6 Å into the amorphous SiO₂ from interface 3", "bonds_angstrom": {"Si203": 1.656, "Hf266": 1.986}, "bond_angles_degrees": [130], "iao_charge": -0.85, "O 1s shift, eV": {"HSE06": -1.61, "r²SCAN": -1.61, "PBEsol": -1.54}, "parts_of_PBEsol's_shift_eV": {"initial_state": -0.68, "final_state": -0.86}, "change_eV": {"HSE06": -0.26, "r²SCAN": -0.25, "PBEsol": -0.23}, "parts_of_PBEsol's_change_eV": {"initial_state": -0.05, "final_state": -0.18}, "size_check_eV": 0.01}], "near_atoms_angstrom": {"Si154": [-0.77, 0.99, -0.37], "Si203": [1.25, -0.3, -0.34], "O113": [1.52, -0.87, 1.18], "O118": [-0.75, 2.04, 0.92], "O177": [-2.3, 0.36, -0.44], "O157": [1.33, -1.62, -1.29], "O171": [-0.53, 1.69, -1.81], "O155": [2.4, 0.74, -0.92], "O213": [-2.13, -2.15, -0.39], "Si3": [2.05, -0.27, 2.59], "Si8": [-1.2, 1.86, 2.49], "Si257": [-3.22, -0.95, -0.24], "O186": [-0.62, -1.16, -3.14], "O108": [-2.4, 0.77, 2.43], "Hf170": [-0.67, 0.89, -3.61], "O184": [1.48, 0.22, -3.5], "H116": [-1.07, -3.39, 1.5]}, "PBEsol's initial-state changes of the near atoms' lines, with no hole, eV": {"Si154 2p": -0.24, "Si203 2p": -0.21, "O113 1s": 0.09, "O118 1s": 0.05, "O177 1s": -0.04, "O157 1s": 0.01, "O171 1s": -0.01, "O155 1s": -0.05, "O213 1s": -0.02, "Si3 2p": 0.01, "Si8 2p": -0.01, "Si257 2p": -0.01, "O186 1s": -0.01, "O108 1s": 0.0, "Hf170 4f": -0.06, "O184 1s": -0.01}}], "agreement_of_the_functionals_on_the_changes": {"margin": 0.1, "all methods": {"on_each_atom's_sign": {"agree": 3, "disagree": 0}, "on_each_pair's_order": {"agree": 2, "disagree": 0, "too_close_to_tell": 1}}, "r²SCAN against HSE06": {"on_each_atom's_sign": {"agree": 3, "disagree": 0}, "on_each_pair's_order": {"agree": 2, "disagree": 0, "too_close_to_tell": 1}, "mean_difference": -0.03, "mean_absolute_difference_as_percent_of_the_mean_size": 6.8, "mean_absolute_difference_in_changes_between_atoms_as_percent_of_their_mean_size": 13.6}, "PBEsol against HSE06": {"on_each_atom's_sign": {"agree": 3, "disagree": 0}, "on_each_pair's_order": {"agree": 2, "disagree": 0, "too_close_to_tell": 1}, "mean_difference": 0.0433, "mean_absolute_difference_as_percent_of_the_mean_size": 8.1, "mean_absolute_difference_in_changes_between_atoms_as_percent_of_their_mean_size": 4.5}}, "median minutes for one hole on 32 CPUs, with each functional starting from the last one's orbitals": {"PBEsol": 8.8, "r²SCAN": 9.8, "HSE06": 66.9}, "run_times": ["single points of the ground state in VASP, in PBEsol, then r²SCAN, then HSE06, 2 runs (288 to 289 atoms): 3,874 to 4,822 s each on 32 vCPUs (AMD EPYC).", "single points with a core hole in VASP, in PBEsol, then r²SCAN, then HSE06, 21 runs (288 to 289 atoms): 4,001 to 15,198 s each on 32 vCPUs (AMD EPYC, Intel Xeon).", "single points with a core hole and no empty bands in VASP, from PBEsol's ground state, in PBEsol, 2 runs (289 atoms): 445 to 463 s each on 32 vCPUs (AMD EPYC).", "single points with a core hole and no empty bands in VASP, from PBEsol's ground state, in PBEsol, then r²SCAN (289 atoms): 1,082 s on 32 vCPUs (AMD EPYC)."]}